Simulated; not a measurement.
{"formula": "C21H30AuF6Sb", "space_group": "R3", "property": "electric field gradients and quadrupole couplings", "method": {"name": "r²SCAN+rVV10", "program": "dft", "known_error": "These runs use's own PAW data, which differ from the ground state's."}, "notes": ["The gradients are for atoms at rest. Vzz is the tensor's principal value of largest size. A coupling is the size of eQVzz/h, for the isotope's tabulated quadrupole moment Q (Stone, IAEA, INDC(NDS)-0833, 2021). A site's number counts its element's sites in the structure's order.", "Spin–orbit coupling is left out, which can move the gradients at and beside Au and Sb. In our tests it moved some heavy elements' by next to nothing, and Bi's in Bi₂Se₃ by over half.", "Our tests had no ²H. Where water or a CH₃, NH₃ or NH₄ group turns, a measured coupling is an average, and can be far smaller.", "The remaining notes are on the crystal's structure and ground state.", "In a crystal of molecules, the gap in r²SCAN+rVV10 was typically 35 to 45% narrower than by G₀W₀ in our tests."], "caution": "Some of these results are doubtful; see the notes after them.", "structure": {"cell": {"a": 11.195, "c": 13.981}, "sites": [["Au", "3a", 0, 0, 0.0028], ["C", "9b", -0.0014, 0.2483, 0.5828], ["C", "9b", 0.0793, 0.4072, 0.5676], ["C", "9b", 0.0996, 0.8855, 0.602], ["C", "9b", 0.1088, 0.7509, 0.5955], ["C", "9b", 0.1349, 0.4618, 0.6664], ["C", "9b", 0.1922, 0.7589, 0.6827], ["C", "9b", 0.2075, 0.4234, 0.5152], ["Sb", "3a", 0, 0, 0.2925], ["H", "9b", 0.01, 0.6866, 0.9201], ["H", "9b", 0.0199, 0.4481, 0.5334], ["H", "9b", 0.0302, 0.8836, 0.5465], ["H", "9b", 0.0648, 0.2616, 0.0552], ["H", "9b", 0.0596, 0.8952, 0.6711], ["H", "9b", 0.1146, 0.3722, 0.3075], ["H", "9b", 0.1356, 0.4107, 0.1847], ["H", "9b", 0.1362, 0.0884, 0.8338], ["H", "9b", 0.1466, 0.7246, 0.7529], ["H", "9b", 0.1811, 0.3633, 0.4492], ["F", "9b", 0.0625, 0.9049, 0.2132], ["F", "9b", 0.1593, 0.066, 0.3701]], "relaxed_in": "r²SCAN+rVV10", "starting_structure": "a measured one from the Crystallography Open Database"}, "values": {"sites": {"Au": {"Vzz_1e21_V_per_m2": 50.8, "asymmetry": 0.0, "Vzz_axis": "along c", "isotope": "197Au", "quadrupole_coupling_size_MHz": 672, "highest_NQR_line_MHz": 336}, "C1": {"Vzz_1e21_V_per_m2": 1.07, "asymmetry": 0.85}, "C2": {"Vzz_1e21_V_per_m2": -0.83, "asymmetry": 0.44}, "C3": {"Vzz_1e21_V_per_m2": 0.97, "asymmetry": 0.77}, "C4": {"Vzz_1e21_V_per_m2": -0.97, "asymmetry": 0.25}, "C5": {"Vzz_1e21_V_per_m2": 4.0, "asymmetry": 0.19}, "C6": {"Vzz_1e21_V_per_m2": 4.06, "asymmetry": 0.18}, "C7": {"Vzz_1e21_V_per_m2": -0.62, "asymmetry": 0.8}, "Sb": {"Vzz_1e21_V_per_m2": -0.25, "asymmetry": 0.0, "isotope": "121Sb", "quadrupole_coupling_size_MHz": 3.3, "highest_NQR_line_MHz": 0.989}, "H1": {"Vzz_1e21_V_per_m2": 2.66, "asymmetry": 0.01, "isotope": "2H", "quadrupole_coupling_size_MHz": 0.184, "highest_NQR_line_MHz": 0.138}, "H2": {"Vzz_1e21_V_per_m2": 2.74, "asymmetry": 0.01, "isotope": "2H", "quadrupole_coupling_size_MHz": 0.189, "highest_NQR_line_MHz": 0.142}, "H3": {"Vzz_1e21_V_per_m2": 2.66, "asymmetry": 0.0, "isotope": "2H", "quadrupole_coupling_size_MHz": 0.184, "highest_NQR_line_MHz": 0.138}, "H4": {"Vzz_1e21_V_per_m2": 2.78, "asymmetry": 0.03, "isotope": "2H", "quadrupole_coupling_size_MHz": 0.192, "highest_NQR_line_MHz": 0.145}, "H5": {"Vzz_1e21_V_per_m2": 2.69, "asymmetry": 0.01, "isotope": "2H", "quadrupole_coupling_size_MHz": 0.186, "highest_NQR_line_MHz": 0.14}, "H6": {"Vzz_1e21_V_per_m2": 2.73, "asymmetry": 0.01, "isotope": "2H", "quadrupole_coupling_size_MHz": 0.189, "highest_NQR_line_MHz": 0.142}, "H7": {"Vzz_1e21_V_per_m2": 2.68, "asymmetry": 0.02, "isotope": "2H", "quadrupole_coupling_size_MHz": 0.185, "highest_NQR_line_MHz": 0.14}, "H8": {"Vzz_1e21_V_per_m2": 2.68, "asymmetry": 0.02, "isotope": "2H", "quadrupole_coupling_size_MHz": 0.185, "highest_NQR_line_MHz": 0.14}, "H9": {"Vzz_1e21_V_per_m2": 2.74, "asymmetry": 0.04, "isotope": "2H", "quadrupole_coupling_size_MHz": 0.189, "highest_NQR_line_MHz": 0.144}, "H10": {"Vzz_1e21_V_per_m2": 2.66, "asymmetry": 0.02, "isotope": "2H", "quadrupole_coupling_size_MHz": 0.184, "highest_NQR_line_MHz": 0.139}, "F1": {"Vzz_1e21_V_per_m2": 14.9, "asymmetry": 0.02}, "F2": {"Vzz_1e21_V_per_m2": 15.1, "asymmetry": 0.01}}}, "ground_state": {"method": "r²SCAN+rVV10", "program": "dft", "energy_above_hull_meV_per_atom": 124, "magnetic_order": "none"}, "notes_on_the_results": {"notes": ["By Löwdin's projections in the DFT code, Au's d orbitals hold 9.44 electrons, and dxy + dx²−y² − (dxz + dyz)/2 − dz² is −0.34, with z along the axis of Vzz. These counts move charge from anions to cations, so they compare only between sites with like neighbours, and to about 0.03 electron. A positive imbalance makes Vzz more positive, but uneven p orbitals, which aren't counted, often outweigh it.", "The gradient at Au is less sure than the known error says. Those of linear gold(I) were 11 to 38% too small, and those of square-planar gold(III) up to 1.9 mm/s off, most of all where the measured one is near zero.", "Where the asymmetry is near 1, Vzz's sign and axis say little."]}, "run_times": {"this_property": ["r²SCAN+rVV10 single point with electric field gradients (59 atoms, 81 k-points): 47 s on 4 vCPUs (Intel Xeon).", "r²SCAN+rVV10 single point (59 atoms, 81 k-points): 39 s on 16 vCPUs (Intel Xeon).", "Together these used 14 vCPU-minutes."]}}